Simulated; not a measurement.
{"formula": "Sc2TiO5", "space_group": "Cmc2_1", "property": "surface energy and band edges", "of": {"face": "(1 1 0)", "termination": "2 O, with O at 0.28 Å beneath it as cut"}, "method": {"name": "r²SCAN on a slab, with HSE06 for the band edges that are marked so", "program": "dft", "known_error": "In our tests on ten faces, ionisation energies were on average 0.4 eV off in HSE06 and 0.8 in r²SCAN, and up to 1.1 and 1.7 too low (MgO), and seven faces' affinities 0.3 and 0.4 eV off on average, and up to 0.9 and 1.2; the surface energy is untested."}, "notes": ["The band edges are the crystal's own, and leave out the face's states in the gap.", "The cut breaks 7.2 Sc–O (2.02 to 2.08 Å) and 3.6 Ti–O (2.00 Å) bonds per nm², for the two new faces together.", "The slab is bare and stoichiometric. A learned potential (PET-OMat) chose its cut and starting positions, from which r²SCAN relaxed it, with its middle held. A reconstruction may have been missed.", "The remaining notes are on the crystal's structure and ground state.", "In a wide-gap oxide of Ti, V, Nb, Ta, Mo or W, the gap in r²SCAN is typically 0 to 15% below the measured edge of absorption, by our tests."], "values": {"surface_energy_J_per_m2": 0.93, "ionisation_energy_eV": 6.7, "electron_affinity_eV": 2.98, "ionisation_energy_hse06_eV": 7.4, "electron_affinity_hse06_eV": 2.41, "gap_at_face_eV": 3.4, "filled_surface_states_above_valence_top_eV": 0.32, "tensile_surface_stress_averaged_over_directions_N_per_m": 1.5, "outer_atoms_move_out_from_slab_middle_A": {"O": -0.04}}, "structure": {"cell": {"a": 3.844, "b": 10.14, "c": 10.243}, "sites": [["Sc", "4a", 0, 0.1372, 0], ["Sc", "4a", 0, 0.1943, 0.3129], ["Ti", "4a", 0, 0.1331, 0.6226], ["O", "4a", 0, 0.037, 0.1824], ["O", "4a", 0, 0.054, 0.4551], ["O", "4a", 0, 0.2289, 0.805], ["O", "4a", 0, 0.3008, 0.4958], ["O", "4a", 0, 0.3148, 0.1332]], "relaxed_in": "r²SCAN", "starting_structure": "a calculated one from the Materials Project", "slab": {"atoms": 80, "thickness_A": 18.0, "surface_cell": {"a": 5.42, "b": 10.24, "gamma": 90.0}}}, "ground_state": {"method": "r²SCAN", "program": "dft", "energy_above_hull_meV_per_atom": 0, "magnetic_order": "none"}, "run_times": {"this_property": ["The learned potential PET-OMat, first guess at the structure, which DFT may not use (16 atoms): 11 s on 4 vCPUs (AMD EPYC).", "The learned potential PET-OMat, screening and relaxations of candidate slabs, 4 runs: from 77 s (at most 128 atoms, 1 face) to 7.3 min (at most 128 atoms, 14 faces) on 16 vCPUs (AMD EPYC), summing to 14 min.", "r²SCAN relaxation in a fixed cell, 6 runs (cell with vacuum): from 21 s (48 atoms, 6 k-points, 5 steps) to 88 s (144 atoms, 4 k-points, 6 steps) on 16 vCPUs (AMD EPYC), summing to 4.6 min.", "r²SCAN single point, 6 runs (cell with vacuum): from 17 s (48 atoms, 8 k-points) to 65 s (144 atoms, 4 k-points) on 16 vCPUs (AMD EPYC), summing to 3.6 min.", "r²SCAN single point, 6 runs: from 36 s (16 atoms, 52 k-points) to 3.0 min (48 atoms, 12 k-points, cell with vacuum) on 4 vCPUs, summing to 6.3 min.", "r²SCAN single point with band energies, 3 runs (cell with vacuum): from 67 s (64 atoms, 12 k-points, bands at 21 k-points) to 2.6 min (144 atoms, 4 k-points, bands at 12 k-points) on 16 vCPUs (AMD EPYC), summing to 5.1 min.", "r²SCAN single point with band energies, 2 runs (16 atoms, bands at 1 k-point): 9 s (24 k-points) and 9 s (48 k-points) on 4 vCPUs (AMD EPYC).", "HSE06 single point with band energies (16 atoms, 24 k-points, bands at 3 k-points): 18 s on 16 vCPUs (AMD EPYC).", "HSE06 single point, 2 runs (48 atoms, cell with vacuum): 12 min (8 k-points) and 18 min (6 k-points) on 16 vCPUs (AMD EPYC).", "HSE06 single point (96 atoms, 4 k-points, cell with vacuum): 27 min on 32 vCPUs (AMD EPYC).", "Together these used 31 vCPU-hours.", "These runs were for 3 cuts of its faces together."]}}